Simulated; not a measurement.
{"formula": "WMoS4", "space_group": "Amm2", "property": "point defect", "of": {"defect": "N on S's site", "site": ["S", "4e", 0.5, 0.1231, 0.8329]}, "method": {"name": "HSE06 supercell at one k-point, with the atoms held where r²SCAN+rVV10 left them after a search in PBEsol, and corrected for its size", "program": "VASP 6.6.1, with our DFT code for the band gap and the permittivities, and pydefect 0.10.1 for the correction", "known_error": "Only two deep acceptors' levels were checked, which were 0.06 and 0.13 eV deeper than measured."}, "notes": ["Charges from +1 to −1 were calculated, in a supercell of 54 atoms whose images lie 9.5 Å apart. There, at one mean-value k-point, away from Γ, VASP relaxed seven defect structures with PBEsol, and then, with r²SCAN+rVV10, the best at each charge that the defect held. A relaxation stops, often at its first step in the second functional, once it is predicted to gain under 4 meV more in the first or 8 meV in the second, and that gain is counted. One that runs out of steps may have up to 50 meV left. The size correction (after Kumagai and Oba) uses a static permittivity of 5.3 to 14.0 by axis. Of two sites it is on the one that is lowest at a charge of −1, by 0.02 eV in PBEsol. Its other charges were started only there, and on another site its levels may differ.", "Only the nearest neighbours are listed, so longer bonds may be left out.", "The remaining notes are on the crystal's structure and ground state.", "The gap in r²SCAN+rVV10 is typically 20 to 30% too narrow, by our tests."], "caution": "Some of these results are doubtful; see the notes after them.", "values": {"host_band_gap_eV": 1.53, "stable_charges": [0, -1], "transition_levels": [{"charges": "0/-1", "above_valence_band_eV": null, "below_conduction_band_eV": null}]}, "structure": {"cell": {"a": 3.179, "b": 12.642, "c": 5.488}, "sites": [["W", "2a", 0, 0, 0], ["Mo", "2b", 0.5, 0, 0.4978], ["S", "4d", 0, 0.1233, 0.3319], ["S", "4e", 0.5, 0.1231, 0.8329]], "relaxed_in": "r²SCAN+rVV10", "starting_structure": "a calculated one from the Open Quantum Materials Database"}, "ground_state": {"method": "r²SCAN+rVV10", "program": "our DFT code", "energy_above_hull_meV_per_atom": 3, "magnetic_order": "none"}, "notes_on_the_results": {"notes": ["VASP then ran HSE06 on three of the defect's structures and on the perfect cell, with the atoms held. Those are the states that were stable in r²SCAN or might become so, and the hybrid hasn't tested any other charge. The valence-band top is the perfect cell's highest level, moved by r²SCAN's step from its k-point to the true top, and the gap of 1.5 eV is HSE06's by our DFT code. These values leave out spin–orbit coupling, which narrows the ground state's gap by 0.04 eV.", "A carrier is widely spread in the hybrid. In so small a cell its exchange with itself and the size correction then make its level too deep, so that isn't settled. In our tests such acceptors came out 0.15 to 0.35 eV deeper than measured.", "As the Fermi level rises through the gap, the defect's charge goes from 0 to −1. (0/−1) isn't settled, and came out 0.36 eV above the valence-band top and 1.17 eV below the conduction-band bottom. No positive state was found to be stable in the gap (though the crossing (+1/0) lies only 0.15 eV inside the valence band).", "Counting from the valence-band top, the study from r²SCAN+rVV10's energies, in the same gap, has (0/−1) at 0.10 eV.", "At a charge of −1, it has 2 W at 2.02 Å and 1 Mo at 2.04 Å, where S had 2 W at 2.41 Å and 1 Mo at 2.41 Å, and lies 0.5 Å off the site. At a charge of 0, with one unpaired electron and 40% of the atoms' spin on one N and one W, it has 2 W at 2.01 Å and 1 Mo at 2.03 Å, where S had 2 W at 2.41 Å and 1 Mo at 2.41 Å, and lies 0.6 Å off the site.", "At a charge of 0 a carrier has a wide orbital, which in so small a cell gains up to 0.13 eV too much by exchange with itself, so it may be bound that much less.", "The remaining notes are on the crystal's structure and ground state.", "The crystal's relaxation moved far from the starting structure."]}, "run_times": {"this_property": ["Our DFT code, r²SCAN single point, 2 runs (6 atoms): 4 s (105 k-points) and 7 s (324 k-points) on 4 vCPUs (AMD EPYC).", "Our DFT code, r²SCAN single point with band energies, 4 runs (6 atoms): from 5 s (105 k-points, bands at 39 k-points) to 9 s (243 k-points, bands at 4 k-points) on 4 vCPUs (AMD EPYC), summing to 31 s.", "Our DFT code, HSE06 single point with band energies (6 atoms, 150 k-points, bands at 4 k-points): 50 s on 16 vCPUs (AMD EPYC).", "Our DFT code, r²SCAN DFPT Γ-point phonons, permittivity and Born charges with their ground state (6 atoms, 168 k-points, further k-points of its own for the field's response): 18 s on 16 vCPUs (AMD EPYC).", "pydefect, finite-size charge corrections, 14 runs: 2 to 4 s each on 4 vCPUs (AMD EPYC), summing to 40 s.", "Its runs, timed or not, include those on the perfect crystal, and the semilocal search for the defect's structures."]}}